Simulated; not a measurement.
{"formula": "Fe8As", "space_group": "I4/mmm", "property": "optical response and colour of a metal", "method": {"name": "r²SCAN", "program": "dft", "known_error": "In our tests on 21 metals, its reflectance near 633 nm missed the measured one by 4 percentage points in the median, but by 19 to 28 in copper, TiN and AuAl₂, and in an earlier test by 38 in VN."}, "notes": ["The spectrum is that of independent particles, without local fields or spin–orbit coupling. The free electrons' damping isn't calculated, but taken as 0.1 eV. The transitions between bands are smeared by 0.1 eV, and their lifetimes, which would smooth peaks and dips, are left out.", "A reflectance is a flat surface's at normal incidence, and the colour is that of its mirror reflection in daylight. They and ε are means over polarisations. The film is free-standing and has that mean ε, and the sunlight is AM1.5G. The sphere is far smaller than the wavelength, and a value for a range is a mean over photon energy.", "These are the figures of the magnetic order that is given, and can change much with that order. The plasma energy and colour can be far off if the moments are false.", "The lowest plasmon is taken as the first energy at which ε₁ rises through zero with an ε₂ under 2, or under 5 if that zero is sharp. The strongest peak of energy loss can lie far higher. Over 8 eV ε₁ often grazes zero, so the plasmon can be many eV wide, and another zero could have counted. Its energy hasn't been tested against measurement.", "The remaining notes are on the crystal's structure and ground state.", "r²SCAN puts the magnetic metals Cr, Fe and Co too low in energy beside many of their compounds, so one that has been made can seem unstable, most of all where that element is among its competing phases.", "r²SCAN can give a metal moments that are too large, or that the real one lacks, and can choose the wrong order."], "values": {"unscreened_plasma_energy_of_free_electrons_eV": 4.05, "least_unscreened_plasma_energy_over_polarisations_eV": 3.67, "polarisation_of_plasmon_and_onset": "along c", "lowest_plasmon_eV": 18.2, "interband_onset_eV": null, "reflectance_percent": {"450 nm": 52, "550 nm": 56, "633 nm": 59, "650 nm": 59}, "permittivity_at_633_nm": {"ε1": -4.2, "ε2": 22}, "interband_ε2": {"0.5 eV": 89, "0.75 eV": 61, "1 eV": 42, "1.25 eV": 33, "1.5 eV": 26, "2 eV": 21, "3 eV": 15, "5 eV": 6.5}, "plasmonic_quality_−ε1/ε2_at_633_nm": 0.19, "colour_CIELAB": {"L*": 80, "a*": 1, "b*": 4, "C*": 4}, "sunlight_absorbed_by_an_opaque_piece_percent": 37, "daylight_through_a_10_nm_film_percent": 23, "width_of_hyperbolic_range_eV": 0.0, "absorption_of_a_small_sphere_in_water_um2_per_um3": {"400 to 700 nm": 15, "700 to 1350 nm": 4.7}, "mean_interband_ε2_from_800_to_2500_nm": 48}, "structure": {"cell": {"a": 7.41, "c": 3.99}, "sites": [["Fe", "8h", 0.3345, 0.3345, 0], ["Fe", "8i", 0.332, 0, 0], ["As", "2a", 0, 0, 0]], "relaxed_in": "r²SCAN", "starting_structure": "a calculated one from the Alexandria database"}, "ground_state": {"method": "r²SCAN", "program": "dft", "energy_above_hull_meV_per_atom": 84, "magnetic_order": "ferromagnetic"}, "notes_on_the_results": {"notes": ["The free electrons' plasma energy is 4.05 eV (3.7 across c and 4.7 along c). The plasmon is given for light polarised along c, where the crystal conducts best. That polarisation's ε₁ first rises through zero at 5.95 eV, but with an ε₂ of 4.8 that is too damped to count as a plasmon. With such a loss a zero counts only if its width is under a fifth of its energy, and this one's width is 3.01 eV. The lowest zero that is sharp, or has little loss, is the plasmon at 18.20 eV.", "For light polarised along c, the ε₂ of the transitions between bands is already over 1 at 0.3 eV, the lowest energy that is looked at, so no onset is given. A clear window, in which it stays under 1 just above the plasmon, is looked for only where the plasmon lies under 5 eV.", "At 633 nm, depending on the polarisation, it reflects 60% across c and 56% along c, a contrast of 4 points.", "The absorption of a small sphere of it in water has no strong, clear peak between 0.5 and 5 eV, but rises to 78 μm² per μm³ by 5 eV. The sphere's plasmon needs ε₁ near −3.5 and a small ε₂.", "From 5.95 eV to 6.61 eV, ε₁ is negative for one polarisation and positive for another, and that is the widest of several such stretches. But to count as hyperbolic it has to be larger in size than ε₂ in both, and no such range is 0.05 eV wide. Within that stretch it comes nearest at 6.37 eV, where ε is −0.74 + 6.1i across c and 0.72 + 5.9i along c."]}, "run_times": {"this_property": ["r²SCAN single point with independent-particle optics (9 atoms, 1,029 k-points, 160 bands, k·p interpolation between the k-points, spin-polarised): 1.7 min on 16 vCPUs (AMD EPYC)."]}}